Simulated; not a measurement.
{"formula": "Sn3N4", "space_group": "Fd-3m", "property": "the bulk modulus, at the volume where the RPA's energy is least", "method": {"name": "the RPA on the bulk modulus, starting from the crystal as relaxed in r²SCAN", "program": "VASP 6.6.1; our DFT code", "by_quantity": ["bulk modulus: RPA"], "in_general": "Exact exchange plus correlation in the random-phase approximation (RPA), on r²SCAN's orbitals (usually PBEsol's with Na), at five volumes, without vibrations. The ground state's method gives the curve's shape. Against measurements listed by Goldzak et al. (2022) and Levämäki et al. (2014), it missed on average by 2% for seven simple insulators, 4% for ten nonmagnetic transition metals and 7% for five soft metals. r²SCAN missed by 3, 8 and 6%. VASP gives the exchange and correlation energies, or our DFT code for a soft metal, and the other repeats them only in a separate check. Our own scripts choose the cells, combine and extrapolate the runs, and fit the curve.", "caveats": ["The error is judged from the energies' scatter and their changes with the settings, and from the error of the volume, on which a modulus depends steeply. It leaves out the RPA's own error."]}, "notes": ["The exact exchange has a correction for the frozen outer core of Sn, from separate runs with and without those shells in the valence.", "The error is judged from the energies' scatter and their changes with the settings, and from the error of the volume, on which a modulus depends steeply. It leaves out the RPA's own error. The calculations went as far as 27 k-points, with reduced cutoffs on the finest mesh."], "structure": {"origin_choice": 2, "cell": {"a": 9.037}, "sites": [["Sn", "8a", 0.125, 0.125, 0.125], ["Sn", "16d", 0.5, 0.5, 0.5], ["N", "32e", 0.259, 0.259, 0.259]], "relaxed_in": "r²SCAN", "starting_structure": "a calculated one from the Materials Project"}, "values": {"bulk_modulus_by_the_RPA_in_GPa": 196}, "notes_on_the_results": {"notes": ["VASP calculated the energy by the RPA, with exact exchange, on r²SCAN's orbitals, at 10.79, 11.48, 12.23, 13.01 and 13.85 Å³ per atom. At each volume, r²SCAN relaxed the atoms.", "Bulk modulus by the RPA: 196 ± 11 GPa, at zero pressure and without vibrations. That is at 13.04 Å³ per atom, where its energy is least.", "From the same cells r²SCAN gives 188 GPa, at its own 13.18 Å³ per atom, and 198 at the RPA's volume. The two methods' own moduli differ by no more than the error, so this doesn't settle which is the larger.", "At those volumes the RPA's energy lies 337, 141, 31, 0 and 24 meV per atom above the lowest of them, and r²SCAN's figures are 370, 165, 45, 0 and 17.", "r²SCAN's curve is scaled and tilted to fit the RPA's energies, which scatter about it by 2.1 meV per atom. The symmetry is kept, so nothing here tests whether the crystal is stable."], "on_the_method": {"uncertainty_of_the_calculation": {"bulk modulus": "11 GPa"}}}, "run_times": {"this_calculation": ["Our DFT code, r²SCAN relaxation in a fixed cell, 7 runs (14 atoms, 6×6×6 k-mesh): from 18 s (1 step) to 45 s (3 steps) on 4 vCPUs (Intel Xeon), summing to 3.7 min.", "Our DFT code, r²SCAN relaxation in a fixed cell (14 atoms, 6×6×6 k-mesh, 3 steps): 8 s on 16 vCPUs (AMD EPYC)."]}}